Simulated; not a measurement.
{"material": "amorphous Al₀.₇Y₀.₃O₁.₅ on monolayer WSe₂", "family": "amorphous insulators on monolayer channels", "design": {"channel": "WSe2", "host": "Al", "guest": "Y", "share": 0.3, "nitrogen": 0}, "what": "one periodic stack of amorphous Al₀.₇Y₀.₃O₁.₅ and monolayer WSe₂, with two interfaces", "formula": "Al38W12Y16H8O85Se24", "method": "A stack is periodic, with one perfect trigonal prismatic sheet of 12 formula units between the two faces of a film of the insulator. The film was melted and quenched alone by the learned potential PET-MAD, with every mass set to 25 u, and four hydrogens on each face, which extra anions balance (two H₂O in an oxide). Restraints kept it within 21 Å, the anions apart, and each hydrogen on an anion near its face. That potential, with D3's dispersion, laid the sheet on the film and set the stack's height. Then r²SCAN+rVV10 relaxed its atoms for up to about eight steps at Γ, and r²SCAN at one other k-point lined up the sheet and the film's middle by the potentials at their atoms. The insulator's edges are medians over 6 cells of the glass alone, which PET-MAD quenched and r²SCAN relaxed. They are from PBE0 with 1/ε∞ of exact exchange, in one snapshot of PET-MAD's zero-point and 300 K vibrations. The sheet is cut from the 2H crystal, as r²SCAN+rVV10 relaxes that. Its edges are the free sheet's in HSE06, each moved as spin–orbit coupling moves r²SCAN's. The code is our DFT code, but for the crystal, the spin–orbit shifts and the glass's ε∞, which are VASP's.", "check_against_measurements": {"summary": "This method failed its check, against 20 barriers for holes by photoemission on MoS₂ and WS₂ of one or more layers. A change of insulator was 1.31 eV off (root mean square), where 0.5 was allowed and predicting no change gives 1.28. The values were 1.0 eV off, and the worst, one each of TiO₂ and ZnO, 2.5 eV. Three changes of channel on silica were 0.95 eV off, against 0.57. Six conduction edges by internal photoemission were from 0.4 eV too low to 1.4 eV too high. These figures are from before hydrogen was tethered to the anions in the melt. The channel's gap, which the barrier for electrons subtracts, is unchecked, as are the density, the permittivity and the bonds.", "properties": {}}, "caveats": ["The barriers rest on the dipoles of the film's faces, which the potential and the assumed amount of hydrogen set, and the standard errors leave that out. The potential feels no long-range field, and nothing keeps a film unpolarised. So a stack's barriers are for the film's middle, between faces whose own can differ by 2 eV. An insulator that is grown on a sheet may meet it quite differently, and its screening of the sheet's gap isn't included.", "A stack has a gap if r²SCAN gives it over 0.3 eV at its one k-point. The others are averaged in, and the mean is unsound if they are the majority.", "By our own rule, a cell is partly crystallised if its cations' strongest Bragg peak is over half a perfect crystal's. Glassy ones have 0.15 to 0.4 of it, and some lie between.", "The hybrid's gaps of these glasses can miss those of real films by about 2 eV either way. Silica's is 9.9 eV against a measured 8.9 (Afanas'ev and Stesmans, 2000).", "The quick quench leaves defects in some films, such as molecules of water, or silicon with under four anions."], "this_stack": {"electron_barrier_ev": 1.64, "hole_barrier_ev": 3.179, "r2scan_gap_at_one_k_point_ev": 2.29}, "mean_of_all_stacks": {"electron_barrier_ev": 1.811, "hole_barrier_ev": 3.004, "percent_with_a_gap": 100.0}, "partly_crystallised": false, "strongest_bragg_peak_of_the_cations": 0.154, "closest_pair_across_without_hydrogen": {"atoms": "Se–O", "angstrom": 3.15}, "hydrogens_on_no_anion": 0, "oxygens_with_two_or_more_hydrogens": 0, "quench_ps": 15.0, "structure_from_learned_potential": {"lattice_angstrom": [[11.424, 0.0, 0.0], [-5.712, 9.894, 0.0], [0.0, 0.0, 26.723]], "sites_fractional": [["W", 0.1827, 0.6764, 0.0671], ["Se", 0.8501, 0.3438, 0.0041], ["Se", 0.8485, 0.3423, 0.129], ["W", 0.3493, 0.0102, 0.0661], ["Se", 0.0167, 0.6777, 0.0058], ["Se", 0.0158, 0.6764, 0.1293], ["W", 0.1821, 0.1756, 0.0667], ["Se", 0.8504, 0.8435, 0.0041], ["Se", 0.8482, 0.8427, 0.1289], ["W", 0.3501, 0.5094, 0.0665], ["Se", 0.0159, 0.1763, 0.0044], ["Se", 0.0156, 0.1758, 0.129], ["W", 0.5169, 0.8427, 0.066], ["Se", 0.1823, 0.5095, 0.0053], ["Se", 0.1833, 0.5095, 0.129], ["W", 0.5166, 0.3426, 0.0659], ["Se", 0.1821, 0.0095, 0.0043], ["Se", 0.1841, 0.0106, 0.1292], ["W", 0.6836, 0.6763, 0.0659], ["Se", 0.349, 0.3422, 0.0043], ["Se", 0.3499, 0.3426, 0.1284], ["W", 0.8495, 0.0096, 0.0665], ["Se", 0.5161, 0.6754, 0.0039], ["Se", 0.5174, 0.676, 0.1278], ["W", 0.6839, 0.1763, 0.0659], ["Se", 0.3488, 0.8422, 0.0044], ["Se", 0.3501, 0.8442, 0.1281], ["W", 0.8492, 0.5091, 0.0668], ["Se", 0.5166, 0.1759, 0.0037], ["Se", 0.5173, 0.1758, 0.1275], ["W", 0.0162, 0.8443, 0.0672], ["Se", 0.6838, 0.5092, 0.0039], ["Se", 0.682, 0.5093, 0.1284], ["W", 0.015, 0.342, 0.0668], ["Se", 0.6833, 0.0093, 0.0038], ["Se", 0.6821, 0.0091, 0.1285], ["O", 0.0024, 0.9179, 0.3965], ["O", 0.5203, 0.6626, 0.5104], ["Al", 0.9884, 0.1557, 0.6841], ["O", 0.2345, 0.9447, 0.7522], ["Al", 0.0339, 0.749, 0.5246], ["O", 0.2058, 0.5462, 0.881], ["Al", 0.1998, 0.7794, 0.7582], ["Al", 0.9466, 0.871, 0.3332], ["O", 0.7974, 0.2962, 0.3466], ["O", 0.2339, 0.0435, 0.4846], ["O", 0.9666, 0.7247, 0.327], ["O", 0.3226, 0.1408, 0.5794], ["Al", 0.4047, 0.1298, 0.6357], ["O", 0.1272, 0.6753, 0.631], ["Y", 0.021, 0.9034, 0.7277], ["O", 0.0296, 0.6789, 0.7305], ["O", 0.7535, 0.8449, 0.6021], ["Y", 0.6011, 0.7875, 0.365], ["Y", 0.3819, 0.8904, 0.3477], ["Al", 0.2581, 0.2601, 0.5872], ["O", 0.5067, 0.6122, 0.6], ["O", 0.5291, 0.1095, 0.4783], ["O", 0.3553, 0.9584, 0.6482], ["O", 0.807, 0.7537, 0.7469], ["Y", 0.7235, 0.5691, 0.3417], ["O", 0.1169, 0.1545, 0.7313], ["O", 0.0591, 0.5649, 0.3671], ["Y", 0.014, 0.4578, 0.7422], ["Al", 0.657, 0.3166, 0.7814], ["Al", 0.4499, 0.8743, 0.6677], ["Al", 0.8999, 0.413, 0.3928], ["O", 0.5985, 0.9701, 0.3384], ["O", 0.9075, 0.7261, 0.4753], ["O", 0.8794, 0.1102, 0.3296], ["Y", 0.2168, 0.4728, 0.371], ["O", 0.4453, 0.8154, 0.4251], ["Y", 0.7809, 0.5068, 0.4853], ["O", 0.2527, 0.9096, 0.4004], ["O", 0.4211, 0.1997, 0.2319], ["O", 0.3065, 0.5568, 0.6716], ["Al", 0.3542, 0.6292, 0.7344], ["Al", 0.7339, 0.9518, 0.6489], ["O", 0.5572, 0.565, 0.3815], ["O", 0.8485, 0.7033, 0.6403], ["O", 0.3414, 0.2041, 0.7913], ["O", 0.8229, 0.3296, 0.4551], ["O", 0.4934, 0.8627, 0.5242], ["Al", 0.6963, 0.2027, 0.4987], ["O", 0.5004, 0.6474, 0.766], ["Al", 0.6786, 0.3858, 0.5964], ["O", 0.3416, 0.7781, 0.7237], ["Al", 0.3047, 0.6527, 0.2765], ["Al", 0.2625, 0.2582, 0.6883], ["O", 0.8208, 0.1641, 0.5172], ["Al", 0.4527, 0.7205, 0.5635], ["Al", 0.2306, 0.5946, 0.6175], ["O", 0.1328, 0.721, 0.4788], ["O", 0.0087, 0.3393, 0.4027], ["O", 0.2068, 0.3107, 0.8305], ["O", 0.1096, 0.1437, 0.553], ["O", 0.005, 0.4296, 0.8232], ["Al", 0.6837, 0.6663, 0.6194], ["Al", 0.4614, 0.4538, 0.4288], ["Al", 0.9429, 0.2589, 0.4651], ["O", 0.9839, 0.8817, 0.5507], ["O", 0.9076, 0.9725, 0.6748], ["O", 0.6688, 0.2906, 0.8436], ["O", 0.41, 0.0966, 0.3281], ["O", 0.3804, 0.353, 0.6322], ["O", 0.3892, 0.7618, 0.617], ["O", 0.6547, 0.5225, 0.5766], ["O", 0.9373, 0.2559, 0.7174], ["O", 0.1713, 0.7212, 0.8185], ["Al", 0.434, 0.5082, 0.6608], ["O", 0.6976, 0.8461, 0.442], ["Al", 0.1597, 0.4308, 0.8287], ["Y", 0.4434, 0.4342, 0.7925], ["O", 0.7704, 0.782, 0.3277], ["Al", 0.5201, 0.5245, 0.5403], ["O", 0.1682, 0.2542, 0.3633], ["Al", 0.2565, 0.4619, 0.5051], ["O", 0.3855, 0.6752, 0.3349], ["O", 0.3645, 0.4082, 0.7206], ["O", 0.6267, 0.4524, 0.7701], ["O", 0.0932, 0.9181, 0.645], ["O", 0.5653, 0.4646, 0.4826], ["Al", 0.1927, 0.8502, 0.6237], ["Al", 0.7355, 0.1241, 0.3219], ["O", 0.048, 0.0015, 0.8095], ["O", 0.6167, 0.8292, 0.6923], ["O", 0.2234, 0.5177, 0.7723], ["O", 0.0586, 0.441, 0.6102], ["O", 0.0826, 0.3572, 0.5037], ["O", 0.6092, 0.0119, 0.6537], ["O", 0.1897, 0.477, 0.2845], ["Al", 0.045, 0.6312, 0.3065], ["O", 0.1344, 0.2373, 0.6419], ["O", 0.551, 0.1661, 0.7463], ["O", 0.8262, 0.5239, 0.4027], ["Y", 0.9002, 0.9202, 0.4679], ["O", 0.6388, 0.3854, 0.2958], ["O", 0.5753, 0.2457, 0.6328], ["Al", 0.7783, 0.3585, 0.2876], ["Y", 0.9861, 0.2402, 0.5746], ["Al", 0.9298, 0.8739, 0.6181], ["O", 0.0869, 0.0065, 0.3044], ["O", 0.8527, 0.1322, 0.6359], ["Y", 0.2473, 0.1037, 0.3757], ["O", 0.934, 0.5849, 0.5504], ["O", 0.3248, 0.4846, 0.4435], ["Al", 0.1726, 0.1682, 0.7954], ["Al", 0.5468, 0.8041, 0.4728], ["O", 0.3998, 0.2798, 0.4195], ["Al", 0.5178, 0.2062, 0.2823], ["Al", 0.3758, 0.1081, 0.7481], ["O", 0.412, 0.7083, 0.2266], ["O", 0.345, 0.3817, 0.536], ["Al", 0.0744, 0.5884, 0.8566], ["Al", 0.6476, 0.724, 0.729], ["Y", 0.0426, 0.7395, 0.4108], ["O", 0.1939, 0.8711, 0.5578], ["Al", 0.9962, 0.182, 0.377], ["O", 0.7994, 0.3865, 0.7401], ["Y", 0.3387, 0.894, 0.4792], ["O", 0.2153, 0.7393, 0.2893], ["O", 0.9477, 0.1169, 0.4386], ["O", 0.9255, 0.4986, 0.2707], ["O", 0.82, 0.4387, 0.6377], ["Al", 0.1628, 0.0169, 0.5458], ["Al", 0.9757, 0.537, 0.6064], ["O", 0.675, 0.3194, 0.5366], ["Y", 0.7274, 0.2159, 0.6817], ["O", 0.2811, 0.581, 0.553], ["O", 0.3364, 0.1559, 0.6901], ["O", 0.9497, 0.5728, 0.8955], ["O", 0.61, 0.5918, 0.6806], ["Y", 0.4302, 0.2253, 0.4944], ["Y", 0.7979, 0.5725, 0.712], ["O", 0.6701, 0.1848, 0.27], ["H", 0.0811, 0.0756, 0.2858], ["H", 0.4593, 0.2762, 0.2098], ["H", 0.4168, 0.7795, 0.2061], ["H", 0.1136, 0.4235, 0.2633], ["H", 0.9549, 0.6465, 0.915], ["H", 0.7443, 0.3603, 0.8623], ["H", 0.053, 0.9529, 0.838], ["H", 0.2069, 0.5225, 0.9157]]}, "structure_after_r2scan": {"lattice_angstrom": [[11.424, 0.0, 0.0], [-5.712, 9.894, 0.0], [0.0, 0.0, 26.723]], "sites_fractional": [["W", 0.2419, 0.7092, 0.0693], ["Se", 0.9083, 0.3756, 0.006], ["Se", 0.9082, 0.3749, 0.1315], ["W", 0.4089, 0.0436, 0.0689], ["Se", 0.0761, 0.7095, 0.007], ["Se", 0.0752, 0.7087, 0.1319], ["W", 0.2415, 0.2083, 0.0689], ["Se", 0.9088, 0.8751, 0.0065], ["Se", 0.9083, 0.8752, 0.1315], ["W", 0.4095, 0.5427, 0.069], ["Se", 0.0749, 0.2082, 0.0063], ["Se", 0.0748, 0.2084, 0.1314], ["W", 0.5758, 0.8752, 0.0689], ["Se", 0.2421, 0.5423, 0.0071], ["Se", 0.241, 0.5409, 0.1311], ["W", 0.5758, 0.3751, 0.0689], ["Se", 0.2419, 0.0422, 0.0063], ["Se", 0.2415, 0.0419, 0.1316], ["W", 0.7418, 0.7083, 0.0689], ["Se", 0.4087, 0.3753, 0.0066], ["Se", 0.4086, 0.3756, 0.1312], ["W", 0.9083, 0.0418, 0.0689], ["Se", 0.5756, 0.7088, 0.0063], ["Se", 0.5762, 0.7087, 0.1315], ["W", 0.742, 0.2088, 0.0687], ["Se", 0.4087, 0.8759, 0.0067], ["Se", 0.4091, 0.8773, 0.131], ["W", 0.9089, 0.5419, 0.069], ["Se", 0.5755, 0.209, 0.0061], ["Se", 0.5763, 0.209, 0.1315], ["W", 0.0756, 0.8757, 0.0691], ["Se", 0.7424, 0.5418, 0.0064], ["Se", 0.7422, 0.5419, 0.1315], ["W", 0.074, 0.3744, 0.0687], ["Se", 0.7418, 0.0418, 0.0063], ["Se", 0.742, 0.0423, 0.1314], ["O", 0.9895, 0.9126, 0.3947], ["O", 0.5078, 0.6566, 0.5101], ["Al", 0.9727, 0.1493, 0.683], ["O", 0.2164, 0.936, 0.7511], ["Al", 0.0188, 0.741, 0.5235], ["O", 0.1909, 0.541, 0.881], ["Al", 0.1834, 0.7715, 0.7576], ["Al", 0.9348, 0.863, 0.3315], ["O", 0.7809, 0.2872, 0.3458], ["O", 0.2188, 0.0359, 0.4836], ["O", 0.9517, 0.7151, 0.326], ["O", 0.3075, 0.133, 0.5786], ["Al", 0.3901, 0.1231, 0.635], ["O", 0.1125, 0.6684, 0.6302], ["Y", 0.0038, 0.8963, 0.727], ["O", 0.0134, 0.6679, 0.7299], ["O", 0.7379, 0.837, 0.6014], ["Y", 0.5882, 0.7789, 0.3642], ["Y", 0.3672, 0.8802, 0.3479], ["Al", 0.2433, 0.2526, 0.5863], ["O", 0.4915, 0.6044, 0.5998], ["O", 0.5141, 0.1026, 0.4775], ["O", 0.3399, 0.9513, 0.647], ["O", 0.7915, 0.7454, 0.7467], ["Y", 0.7105, 0.5615, 0.3392], ["O", 0.101, 0.148, 0.7303], ["O", 0.0443, 0.5566, 0.3661], ["Y", 0.9971, 0.4506, 0.7427], ["Al", 0.6392, 0.3068, 0.7806], ["Al", 0.4336, 0.867, 0.6673], ["Al", 0.8843, 0.4047, 0.3916], ["O", 0.583, 0.96, 0.3377], ["O", 0.8938, 0.7191, 0.4739], ["O", 0.8625, 0.1002, 0.3301], ["Y", 0.2024, 0.465, 0.3706], ["O", 0.4309, 0.8075, 0.4246], ["Y", 0.7658, 0.4999, 0.4841], ["O", 0.2383, 0.9005, 0.4003], ["O", 0.3981, 0.1798, 0.2327], ["O", 0.2912, 0.5495, 0.6711], ["Al", 0.338, 0.621, 0.7341], ["Al", 0.7179, 0.9444, 0.6482], ["O", 0.5452, 0.5571, 0.3804], ["O", 0.8326, 0.6963, 0.6403], ["O", 0.3232, 0.1959, 0.7903], ["O", 0.8083, 0.3222, 0.4542], ["O", 0.4786, 0.8553, 0.5235], ["Al", 0.6817, 0.1951, 0.4978], ["O", 0.4844, 0.6387, 0.7654], ["Al", 0.6648, 0.3787, 0.5955], ["O", 0.3255, 0.7701, 0.7232], ["Al", 0.2926, 0.6453, 0.276], ["Al", 0.2466, 0.2507, 0.6874], ["O", 0.8062, 0.1563, 0.5163], ["Al", 0.4386, 0.7137, 0.5631], ["Al", 0.2161, 0.5878, 0.617], ["O", 0.1176, 0.7128, 0.4777], ["O", 0.9933, 0.3311, 0.4016], ["O", 0.1892, 0.3039, 0.8299], ["O", 0.095, 0.1365, 0.5521], ["O", 0.9901, 0.4266, 0.8241], ["Al", 0.668, 0.6586, 0.6192], ["Al", 0.4484, 0.4468, 0.4278], ["Al", 0.9285, 0.2517, 0.4641], ["O", 0.9683, 0.8743, 0.5497], ["O", 0.8921, 0.9661, 0.6741], ["O", 0.6517, 0.2755, 0.8424], ["O", 0.3967, 0.087, 0.3291], ["O", 0.3647, 0.3453, 0.6316], ["O", 0.3747, 0.7548, 0.6165], ["O", 0.6389, 0.5143, 0.5765], ["O", 0.9219, 0.2494, 0.7164], ["O", 0.1551, 0.716, 0.8183], ["Al", 0.4182, 0.5005, 0.6602], ["O", 0.6834, 0.8383, 0.4411], ["Al", 0.1438, 0.4254, 0.8292], ["Y", 0.4262, 0.4259, 0.7922], ["O", 0.7582, 0.7752, 0.3262], ["Al", 0.5054, 0.5174, 0.5399], ["O", 0.1557, 0.2482, 0.3638], ["Al", 0.2419, 0.4548, 0.5042], ["O", 0.3712, 0.6682, 0.3349], ["O", 0.3477, 0.4003, 0.72], ["O", 0.6098, 0.4434, 0.7705], ["O", 0.0768, 0.9101, 0.6442], ["O", 0.5507, 0.4578, 0.4821], ["Al", 0.1769, 0.8431, 0.623], ["Al", 0.7195, 0.1147, 0.3217], ["O", 0.0281, 0.9954, 0.8083], ["O", 0.6021, 0.8207, 0.6916], ["O", 0.2069, 0.5106, 0.7723], ["O", 0.0444, 0.434, 0.6093], ["O", 0.068, 0.3514, 0.5026], ["O", 0.5936, 0.0046, 0.654], ["O", 0.1779, 0.4704, 0.2842], ["Al", 0.0307, 0.622, 0.3053], ["O", 0.1188, 0.2299, 0.6408], ["O", 0.5327, 0.1574, 0.7452], ["O", 0.8111, 0.5157, 0.4016], ["Y", 0.8866, 0.9132, 0.4665], ["O", 0.6204, 0.3737, 0.2949], ["O", 0.5608, 0.2385, 0.6318], ["Al", 0.7606, 0.3479, 0.2866], ["Y", 0.9717, 0.2334, 0.5736], ["Al", 0.9141, 0.8663, 0.6171], ["O", 0.0834, 0.9971, 0.3056], ["O", 0.8371, 0.1249, 0.6348], ["Y", 0.2342, 0.0952, 0.3762], ["O", 0.9187, 0.5774, 0.5498], ["O", 0.3121, 0.478, 0.4427], ["Al", 0.1548, 0.1615, 0.7947], ["Al", 0.533, 0.7969, 0.4723], ["O", 0.3863, 0.2727, 0.4192], ["Al", 0.5016, 0.1945, 0.2823], ["Al", 0.3579, 0.0993, 0.7473], ["O", 0.4042, 0.6983, 0.2272], ["O", 0.3299, 0.3749, 0.5354], ["Al", 0.0612, 0.5857, 0.8577], ["Al", 0.632, 0.7158, 0.7287], ["Y", 0.0286, 0.7318, 0.4094], ["O", 0.1779, 0.8633, 0.557], ["Al", 0.9828, 0.1741, 0.3761], ["O", 0.7821, 0.3775, 0.7397], ["Y", 0.3238, 0.8859, 0.4786], ["O", 0.2012, 0.7305, 0.2882], ["O", 0.934, 0.1098, 0.4379], ["O", 0.9062, 0.4906, 0.2705], ["O", 0.8055, 0.4312, 0.6369], ["Al", 0.1475, 0.0096, 0.5448], ["Al", 0.9614, 0.5298, 0.6057], ["O", 0.6615, 0.3128, 0.5356], ["Y", 0.713, 0.2091, 0.681], ["O", 0.2672, 0.5738, 0.5525], ["O", 0.3198, 0.1478, 0.6892], ["O", 0.9439, 0.5769, 0.8995], ["O", 0.5937, 0.5831, 0.6804], ["Y", 0.4155, 0.2179, 0.4939], ["Y", 0.7814, 0.5642, 0.7119], ["O", 0.6535, 0.1738, 0.2695], ["H", 0.1135, 0.0121, 0.2714], ["H", 0.4234, 0.2591, 0.213], ["H", 0.4347, 0.7845, 0.2118], ["H", 0.11, 0.4091, 0.2614], ["H", 0.9492, 0.6561, 0.914], ["H", 0.7283, 0.3387, 0.8617], ["H", 0.0236, 0.9477, 0.8384], ["H", 0.2116, 0.533, 0.9154]]}, "definitions": "The barrier for holes is the channel's valence edge less the insulator's, and that for electrons is the insulator's conduction edge less the channel's. By our own rule, the glass's valence edge passes over one filled level for every 20 anions, which in oxides usually puts it 0.2 to 0.7 eV under the highest, and with nitrogen can put it further. Its conduction edge passes over up to as many empty levels that are spread over fewer than ten atoms.", "run_times": ["r²SCAN and HSE06 on the channel in our DFT code, 2 runs (3 to 12 atoms): 24 to 45 s each on 16 vCPUs (AMD EPYC, Intel Xeon).", "melt, quench and vibrations of the glass with PET-MAD, 6 runs (115 atoms): 1,015 to 2,264 s each on 4 vCPUs (AMD EPYC, Intel Xeon).", "r²SCAN relaxation of the glass in our DFT code, 6 runs (115 atoms): 102 to 998 s each on 16 vCPUs (AMD EPYC, Intel Xeon).", "levels of the glass in our DFT code, once with HSE06 and twice with dielectric-dependent PBE0, 6 runs (115 atoms): 194 to 282 s each on 16 vCPUs (AMD EPYC, Intel Xeon).", "melt and quench of the film with PET-MAD, 16 runs (147 atoms): 1,697 to 2,931 s each on 4 vCPUs (AMD EPYC).", "relaxation of the sheet on the film with PET-MAD and D3, 16 runs (183 atoms): 533 to 839 s each on 4 vCPUs (AMD EPYC).", "r²SCAN+rVV10 relaxation of the stack in our DFT code, 16 runs (183 atoms): 62 to 148 s each on 16 vCPUs (AMD EPYC, Intel Xeon)."]}